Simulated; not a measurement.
{"formula": "Sc6CrTe2", "space_group": "P-62m", "property": "magnetocrystalline anisotropy and orbital moments", "method": {"name": "r²SCAN with spin–orbit coupling, in the projected form, by second variation, summed by tetrahedra", "program": "dft", "known_error": "On 20 ferromagnetic metals in our tests, given their measured structures and orders, it had the measured easy direction for 16 and the anisotropy constant within a factor of two for 10, but another order can reverse its sign. r²SCAN has no unique form for spins that can tilt. On 60 random magnets with small cells, in the DFT code but with smearing, older PAW data and coarser k-meshes, the spin–orbit part in its multicollinear form, which we trust less, differed from the projected form's by a median of 21%, and had the other sign for 6. In the projected form, second variation came within 10% of self-consistent runs for 56 of the 58 of those that had both."}, "notes": ["The anisotropy is for 0 K, and includes the dipolar energy. We haven't tested the orbital moments against measurements.", "An element's sites are numbered as they come in the structure.", "The remaining notes are on the crystal's structure and ground state.", "r²SCAN can give a metal moments that are too large, or that the real one lacks, and can choose the wrong order.", "r²SCAN puts the magnetic metals Cr, Fe and Co too low in energy beside many of their compounds, so this crystal's energy above the hull may be too high."], "structure": {"cell": {"a": 7.7, "c": 3.974}, "sites": [["Sc", "3f", 0.3952, 0, 0], ["Sc", "3g", 0.7607, 0, 0.5], ["Cr", "1a", 0, 0, 0], ["Te", "2d", "1/3", "2/3", 0.5]], "relaxed_in": "r²SCAN", "starting_structure": "a calculated one from the Alexandria database"}, "values": {"anisotropy_constant_MJ_per_m3": -0.087, "anisotropy_energy_meV_per_magnetic_atom": -0.11, "easy_plane_at_right_angles_to": "c", "direction_is_clear_of_the_k_point_error": true, "orbital_moments_μB": {"spins along c": {"Sc1": -0.004, "Cr": -0.013}, "spins along a": {"Sc1": -0.005, "Cr": -0.013}}}, "ground_state": {"method": "r²SCAN", "program": "dft", "energy_above_hull_meV_per_atom": 7, "magnetic_order": "antiferromagnetic"}, "notes_on_the_results": {"notes": ["In the calculated order, spins are opposed in all of the Cr–Cr pairs at 3.97 Å. The real crystal's pattern can be another.", "Spin–orbit coupling is added to the collinear state by second variation. In r²SCAN the spin moments within atomic spheres are Sc1 ±0.39, Cr ±3.00 μB. The magnetic atoms are taken to be those of Cr.", "The spins lie in the plane at right angles to c. Along c they cost 0.111 meV per magnetic atom more, so K = −0.087 MJ/m³, to within about 0.002 from the k-points and how they are summed.", "In meV per magnetic atom, the energy along a less that along c is made of −0.108 from spin–orbit coupling in second variation with smearing, −0.003 from removing the smearing and +0.001 from the dipolar fields between the atoms (without a sample's shape). Half the change in each element's spin–orbit energy is Sc −0.020, Cr −0.074, Te −0.013. That splits what two elements cause together equally between them, and would add up to the first part if second order were exact.", "Orbital moments are means over a site's atoms, projected on orthogonalised (Löwdin) atomic orbitals, in second variation, and positive where parallel to the atom's spin.", "The dipolar part is summed over the spin density of the run without spin–orbit coupling. It leaves out each atom's field on itself, taking an atom to be all the points that lie nearest to it. With touching spheres as the atoms, it would be −0.002 meV per magnetic atom, in place of +0.001.", "In its projected form, r²SCAN sees the spin density only along the direction that is being tested, so a tilt of the spins away from that direction has no exchange field.", "The finest k-mesh has 1,000 points. The directions' energies are summed on it by tetrahedra, which have no smearing but converge more slowly with the k-mesh. The density, the spin and orbital moments and the elements' shares have a Gaussian smearing of 0.1 eV. The PAW data and the cutoff, of 528 eV, are the defaults of the DFT code."]}, "run_times": {"this_property": ["r²SCAN single point (18 atoms, 5×5×5 k-mesh, spin-polarised): 69 s on 8 vCPUs (Intel Xeon).", "NumPy and SciPy, dipolar sum over the spin density: 18 s on 8 vCPUs (Intel Xeon).", "r²SCAN single point with force-theorem magnetic anisotropy, continued from the converged state (18 atoms, 5×5×5 k-mesh, 10×10×10 k-mesh for the non-self-consistent bands, spin-polarised): 5.7 min on 8 vCPUs (Intel Xeon).", "Together these used 57 vCPU-minutes."]}}